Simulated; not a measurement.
{"formula": "Ca6RuO8", "space_group": "Fm-3m", "property": "band gap and magnetic moments under pressure", "method": {"name": "r²SCAN, from cells of slightly less and more volume with the shape and atoms relaxed, at 0 K", "program": "dft", "known_error": "In our tests of r²SCAN on nine mostly stiff crystals without moments, the gap's dE/d ln V was on average 1.0 eV from the measured one and its dE/dP 7 meV per GPa, though a soft crystal's error per GPa can be many times that, and those tests say nothing of a magnet's slopes."}, "notes": ["The remaining notes are on the crystal's structure and ground state.", "r²SCAN can choose the wrong magnetic order, or give one to a crystal that really has none."], "caution": "Some of these results are doubtful; see the notes after them.", "structure": {"cell": {"a": 9.432}, "sites": [["Ca", "24d", 0, 0.25, 0.25], ["Ru", "4a", 0, 0, 0], ["O", "8c", 0.25, 0.25, 0.25], ["O", "24e", 0.2182, 0, 0]], "relaxed_in": "r²SCAN", "starting_structure": "a calculated one, made by putting other elements into a structure from the Materials Project or the Crystallography Open Database and relaxing it with the learned potential PET-OMat"}, "values": {"gap_slope_with_pressure_meV_per_GPa": -7.9, "gap_slope_with_log_volume_eV": 0.89, "least_direct_gap_slope_with_log_volume_eV": 0.78, "log_moment_slope_with_log_volume": 0.06, "hydrostatic_bulk_modulus_GPa": 113}, "ground_state": {"method": "r²SCAN", "program": "dft", "energy_above_hull_meV_per_atom": 10, "band_gap_eV": 0.49, "magnetic_order": "antiferromagnetic"}, "notes_on_the_results": {"notes": ["With 2% less and more volume (steps of 0.02 in ln V), and the shape and atoms relaxed, in the same magnetic order, the pressure changes by +2.36 and −2.17 GPa, which is a bulk modulus of 113 GPa.", "The r²SCAN gap changes by −18 meV when squeezed and by +18 meV when stretched, so dE/d ln V is 0.89 eV and dE/dP is −7.9 meV per GPa.", "The least direct gap changes by −16 meV when squeezed and by +15 meV when stretched, so its dE/d ln V is 0.78 eV and its dE/dP is −6.9 meV per GPa.", "The integral of the spin density's size, which is 0.14 μB per atom, changes by −0.12% when squeezed and by +0.13% when stretched, so d ln m/d ln V is 0.06.", "A slope of under 1 eV in the volume is within the method's error, so even its sign is unsure.", "The remaining notes are on the crystal's structure and ground state.", "In its magnetic order, a distortion strains the crystal by up to 0.5% and shifts atoms by up to 0.05 Å, which is averaged out in the structure that is given.", "Without a U, the gap in r²SCAN of a compound with moments on an open d shell can be several times too narrow.", "The ground state leaves out spin–orbit coupling, which is strong on Ru, and can change or remove the moments, and with them the order and any gap."]}, "run_times": {"this_property": ["r²SCAN relaxation in a fixed cell, 5 runs (30 atoms, 96 k-points, spin-polarised): from 17 s (1 step) to 90 s (4 steps) on 16 vCPUs, summing to 4.0 min.", "r²SCAN single point with band energies, 3 runs (30 atoms, 96 k-points, spin-polarised): from 19 s to 53 s (both of those: bands at 47 k-points) on 16 vCPUs (AMD EPYC), summing to 95 s.", "Together these used 90 vCPU-minutes."]}}